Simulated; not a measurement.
{"formula": "YB3O6", "space_group": "Ibam", "property": "orbital make-up of the electronic states", "method": {"name": "r²SCAN, with Löwdin's projections of the states", "program": "our DFT code", "known_error": "In our tests on 61 crystals, our DFT code and VASP agreed within 0.05 eV on a centre and 1 point on a share nine times in ten, but another choice of orbitals often changes a share by 10 to 60% of itself, and typically moves a centre by 0.1 eV, or by 0.3 for an early metal's d and 0.7 for a metal's p."}, "notes": ["Our DFT code projects the states on free atoms' orbitals, made orthogonal by Löwdin's method, and our own script averages over energy, so counts and shares are approximate.", "A shell's centre is the mean energy of the middle 80% of its filled states, over all its element's atoms, and its marks are the means around their 10% and 90% points. Its count includes its share of the bonds, so a formally empty shell has one too.", "What a shell has below the lowest energy that is counted, as in the 2s bands of N, O and F, is left out, so its count can be short.", "Energies are from the valence-band top, and states are counted down to −12 eV. A shell may have gaps between its marks, so its centre is a mean and needn't be a level. Weight in a distant band can pull a mark far out, and the centre too.", "The shares of the highest filled and the lowest empty state are means over any states that are degenerate with them. Those within 0.3 eV can differ, since a flatter band nearby can outweigh that state.", "The rest of the states lies in shells that aren't named, such as most elements' outer s, or in no orbital, as between the atoms. At the lowest empty state it is so large that the named shells are a poor description. Most metals' empty p shells aren't projected on, so their neighbours' counts and shares take in part of that weight.", "The d shell of Y is wide enough to take in part of the neighbours' states, so its weight in the filled states can be too high.", "The remaining notes are on the crystal's structure and ground state.", "The gap in r²SCAN is typically 20 to 30% too narrow, by our tests."], "structure": {"cell": {"a": 6.062, "b": 8.327, "c": 7.759}, "sites": [["Y", "4a", 0, 0, 0.25], ["B", "4b", 0.5, 0, 0.25], ["B", "8j", 0.1199, 0.3142, 0], ["O", "8j", 0.0664, 0.1588, 0], ["O", "16k", 0.1529, 0.3997, 0.1519]], "relaxed_in": "r²SCAN", "starting_structure": "a calculated one from the Materials Project"}, "values": {"filled_shells": {"Y 4d": {"electrons_per_atom": 1.0, "centre_eV": -3.28, "lower_mark_eV": -6.0, "upper_mark_eV": -1.2}, "B 2p": {"electrons_per_atom": 1.1, "centre_eV": -5.56, "lower_mark_eV": -8.5, "upper_mark_eV": -2.6}, "O 2p": {"electrons_per_atom": 4.9, "centre_eV": -3.29, "lower_mark_eV": -7.4, "upper_mark_eV": -0.9}}, "shares_within_0.3_eV_of_the_valence_band_top_percent": {"O 2p": 98, "Y 4d": 1, "the rest": 1}, "shares_within_0.3_eV_of_the_conduction_band_bottom_percent": {"Y 4d": 78, "O 2p": 4, "B 2p": 2, "the rest": 16}, "shares_of_the_highest_filled_state_percent": {"O 2p": 99, "Y 4d": 1, "the rest": 1}, "shares_of_the_lowest_empty_state_percent": {"Y 4d": 53, "O 2p": 4, "B 2p": 3, "the rest": 40}}, "ground_state": {"method": "r²SCAN", "program": "our DFT code", "energy_above_hull_meV_per_atom": 0, "magnetic_order": "none"}, "notes_on_the_results": {"notes": ["The remaining notes are on the crystal's structure and ground state.", "The crystal's relaxation began in space group C2/c with 20 atoms in the primitive cell, and ended within 0.03 Å of the higher symmetry of space group Ibam."]}, "run_times": {"this_property": ["Our DFT code, r²SCAN single point with density of states (20 atoms, 150 k-points, 1,200-point k-mesh for the density of states): 56 s on 16 vCPUs (AMD EPYC)."]}}